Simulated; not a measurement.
{"step": "Ni(EtCp)2* → Ni(cyclo[C(CHCH3)CHCHCHCH])(EtCp)* + H*", "abbreviations": {"EtCp": "ethylcyclopentadienyl, C7H9"}, "face": "NiSi(111)", "about": "Part of a network of reactions for the thermal atomic layer deposition of NiSi on itself. The slab was cut from the crystal at rev-vdW-DF2's lattice (a = 5.156, b = 3.364, c = 5.600 Å), and is 8.2 Å thick, with its lowest 57% of atoms held and Ni and Si outermost. In rev-vdW-DF2 it had the lowest surface energy, by only 1 to 3%, of 39 endings of 9 low-index faces that aren't polar, each in its smallest cell, at chemical potentials midway between those of the film's equilibria with its two neighbouring solids. In rev-vdW-DF2's tests of this slab with Cl, CO and an adatom, a finer k-mesh than the energies' moved an energy of adsorption by up to 0.01 eV (0.8%), a wider cell (where the site was the same) by 0.009 eV (0.7%), and more held layers by 0.03 eV (2.3%), where the percentages are of those energies' mean size.", "method": "Plane-wave PAW DFT in our DFT code. rev-vdW-DF2 made the structures and vibrations, from starts that learned potentials proposed, and r²SCAN+rVV10, optB88-vdW and RPBE are single points on those structures. optB88-vdW is close kin to rev-vdW-DF2, so their agreement shows little, and RPBE has no dispersion, so it binds large fragments too weakly. A star marks what is adsorbed. Each fragment is alone in its cell on a clean face, where a film that grows is crowded and rough. Energies are electronic, with no zero-point energy unless they say so. The slab is Ni56Si64, with its lowest 68 atoms held, in a cell of 1.54 nm² by 27.5 Å, with a dipole correction. Its k-mesh is 2×2 shifted for structures and 3×3 shifted for energies, which are extrapolated from a Gaussian smearing of 0.2 eV. Each energy had a search for lower electronic states. rev-vdW-DF2's also tested for a magnet, and the other methods have spin only where it found one. Wavenumbers are with the slab held still, so by the reduced mass the stretch of a bond to one of its atoms is too low, by up to about half where that atom is much the lighter. Reactants and products are each at their lowest found, and apart, from runs that aren't among those timed here. For a metal complex that any cycle doses, a whole silane, H2, O2, O3 and N2O, that is only among the forms in which it lands from the gas. Free molecules and solids were relaxed in rev-vdW-DF2 too, in cells and meshes of their own, and each method has one cutoff for them and the slab. Atoms count as bonded within 1.22 times the sum of their covalent radii plus 0.1 Å, and hollows of different stacking aren't told apart.", "search": "The learned potential PET-MAD began 18 scans and 40 guesses with the bonds half made, and refined the lowest, which it also tried at 24 other places. Another learned potential climbed from 32 copies of the lowest tops. DFT tried 4 of the lowest paths, and a lower one may exist. Moves between sites and conformers are taken to be faster than the step. One calculator jumped between all these structures, which is the likely cause of any warning on its trajectory's energy.", "known_errors": ["Against 15 barriers of small molecules on Ru, Rh, Ir and NiAl, derived from measurements (three are those of functionals that match molecular beams, one of them RPBE), the mean absolute error was 0.41 eV (46% of the mean size) in rev-vdW-DF2, 0.50 (55%) in r²SCAN+rVV10, 0.35 (39%) in optB88-vdW and 0.16 (18%) in RPBE. On average rev-vdW-DF2 put the 7 from the gas 0.56 eV (77%) too low, the 5 splittings on the surface 0.29 eV (31%) too low and the 3 recombinations 0.28 eV (22%) too high. In rev-vdW-DF2, 29 differences between them of over 0.2 eV (0.87 on average) were 58% off, and 86% had the right sign. So rev-vdW-DF2 missed our pass mark (0.2 eV and 25%, with differences under 50% off and 85% right in sign). RPBE met it. Trends between faces are barely tested. No measured case had a halogen, a precursor or a large ligand, or was on Mo or a silicide.", "In all 26 whole reactions that were checked against tabulated enthalpies (of metal halides, carbonyls and RuO₄), all four methods put the way from the gaseous precursor to the film too far uphill, by a mean 1.6 to 1.9 eV a molecule (47% to 57% of the mean size). Their spread doesn't show this error, and how it's shared among the steps is unknown.", "A random 162 steps were searched again on PET-MAD alone, about three times as hard and from another seed. In rev-vdW-DF2 its top was over 0.1 eV lower (about 14% of a typical barrier) in 24, and that much higher in 11. Only 10 of the lower ones were converged saddles that lead to the products, and those were at most 0.5 eV lower.", "As a test of the program alone, VASP made r²SCAN+rVV10 single points on the same structures for 1099 steps of smaller fragments without spin. Its barriers differed from our DFT code's by a mean 0.004 eV (0.6% of their mean size), and by at most 0.03."], "outcome": "The top is a saddle that was converged on DFT's forces, with a negative curvature along its mode. DFT relaxations from its two sides gave the structures before and after it. Those could stop at 0.05 eV/Å, so either may be a shelf and no true minimum.", "top_above_the_reactants_eV": {"rev-vdW-DF2": 0.95, "r²SCAN+rVV10": 1.0, "optB88-vdW": 0.94, "RPBE": 0.81, "range": "0.19 eV, 21% of their mean size (0.06 eV without RPBE)"}, "top_above_the_free_molecule_eV": {"rev-vdW-DF2": -1.2, "r²SCAN+rVV10": -1.03, "optB88-vdW": -1.27, "RPBE": 0.22, "range": "1.49 eV, 160% of their mean size (0.24 eV without RPBE)", "signs": "differ, but only by RPBE's"}, "reaction_energy_eV": {"rev-vdW-DF2": -1.63, "r²SCAN+rVV10": -1.93, "optB88-vdW": -1.55, "RPBE": -0.31, "range": "1.62 eV, 120% of their mean size (0.38 eV without RPBE)", "signs": "agree"}, "rates": {"about": "By transition-state theory, at kT/h over the highest in free energy of the top and the two sides, with no tunnelling, diffusion or count of equivalent paths. Where two fragments meet, a constant is per site, and is to be multiplied by both coverages. The adsorbate's atoms vibrate harmonically on a rigid slab, with imaginary modes and those under 50 cm⁻¹ raised to that, which understates the entropy of what is loosely bound.", "°C": [200, 300, 400], "forward": {"rev-vdW-DF2_zero_point_change_to_the_top_eV": -0.17, "rev-vdW-DF2_prefactor_over_the_top_at_300_°C_per_s": "2.1e+13", "log10_rate_constant_per_s": {"rev-vdW-DF2": [4.9, 6.5, 7.6], "r²SCAN+rVV10": [4.3, 6.0, 7.2], "optB88-vdW": [4.9, 6.5, 7.6], "RPBE": [6.3, 7.6, 8.5], "range": [2.0, 1.6, 1.3], "range_without_RPBE": [0.6, 0.5, 0.4]}}, "backward": {"rev-vdW-DF2_zero_point_change_to_the_top_eV": -0.01, "rev-vdW-DF2_prefactor_over_the_top_at_300_°C_per_s": "2.7e+15", "log10_rate_constant_per_s": {"rev-vdW-DF2": [-12.0, -7.2, -3.7], "r²SCAN+rVV10": [-15.8, -10.3, -6.4], "optB88-vdW": [-11.2, -6.5, -3.1], "RPBE": [3.5, 5.7, 7.2], "range": [19.3, 16.0, 13.6], "range_without_RPBE": [4.6, 3.8, 3.3]}}, "from_the_gas": {"about": "Of an ideal gas that is trapped at every collision, and then either leaves or takes this step, on 15 sites a nm².", "collisions_per_site_and_s_at_10_Pa": [5200.0, 4700.0, 4300.0], "log10_chance_per_collision": {"rev-vdW-DF2": [0.0, 0.0, 0.0], "r²SCAN+rVV10": [0.0, 0.0, 0.0], "optB88-vdW": [0.0, 0.0, 0.0], "RPBE": [-8.6, -8.2, -7.9], "range": [8.6, 8.2, 7.9], "range_without_RPBE": [0.0, 0.0, 0.0]}}}, "in_rev-vdW-DF2": {"apart": {"Ni(EtCp)2*": "C to 1 Si (×2)", "Ni(cyclo[C(CHCH3)CHCHCHCH])(EtCp)*": "Ni to 3 Si; C to 1 Si (×4); C to 1 Ni (×2)", "H*": "H to 1 Si"}, "along_the_path": {"before": {"eV_against_the_top_on_the_structures_mesh": -0.65, "parting_C22–H23_Å": 1.11, "bonded": "C to 1 Si"}, "top": {"eV_against_the_top_on_the_structures_mesh": 0.0, "parting_C22–H23_Å": 1.68, "bonded": "H to 1 Si; C to 1 Si"}, "after": {"eV_against_the_top_on_the_structures_mesh": -0.24, "parting_C22–H23_Å": 2.87, "bonded": "H to 1 Si; C to 1 Si"}}, "at_the_top": {"bonds_to_the_slab_Å": {"H23–Si(s)": [1.59], "C32–Si(s)": [1.97]}, "own_bonds_Å": {"C2–C6": 1.53, "Ni1–C9": 2.09, "C6–C9": 1.5, "Ni1–C10": 2.16, "C9–C10": 1.43, "Ni1–C12": 2.12, "C10–C12": 1.42, "Ni1–C14": 2.09, "C12–C14": 1.44, "Ni1–C16": 2.07, "C9–C16": 1.45, "C14–C16": 1.42, "C18–C22": 1.5, "C22–C25": 1.39, "Ni1–C26": 2.06, "C25–C26": 1.45, "Ni1–C28": 1.93, "C26–C28": 1.44, "Ni1–C30": 2.02, "C28–C30": 1.43, "C25–C32": 1.51, "C30–C32": 1.51}, "bader_charge_e": -0.77, "bader_charges_e": {"Ni1": 0.57, "C2": 0.04, "C6": 0.07, "C9": -0.09, "C10": -0.1, "C12": -0.11, "C14": -0.11, "C16": -0.12, "C18": 0.04, "C22": -0.03, "C25": -0.03, "C26": -0.11, "C28": -0.11, "C30": -0.12, "C32": -0.54}, "work_function_eV": {"clean": 4.92, "with_it": 4.08}, "largest_move_of_a_slab_atom_Å": 0.21, "wavenumbers_cm-1": "551i 14 24 40 41 60 68 88 96 120 146 147 172 181 215 221 247 273 287 302 355 382 414 438 462 510 573 582 596 618 630 644 700 755 765 772 780 813 820 830 845 848 865 880 887 908 936 963 965 1004 1014 1020 1025 1029 1036 1042 1049 1056 1063 1154 1189 1191 1224 1232 1250 1298 1322 1333 1342 1350 1354 1365 1372 1385 1404 1424 1431 1439 1442 1452 1457 1581 2906 2913 2946 2951 2954 2976 3006 3010 3016 3021 3063 3107 3119 3125 3132 3143 3151", "structure_Å": "Ni1 0.00 0.00 4.48; C2 -1.72 -3.29 4.71; H3 -1.09 -3.08 3.83; H4 -1.08 -3.77 5.47; H5 -2.48 -4.03 4.41; C6 -2.38 -2.02 5.25; H7 -3.02 -2.29 6.12; H8 -3.06 -1.60 4.50; C9 -1.42 -0.95 5.69; C10 -0.14 -1.13 6.31; H11 0.35 -2.08 6.51; C12 0.42 0.15 6.56; H13 1.39 0.35 6.99; C14 -0.54 1.15 6.15; H15 -0.41 2.22 6.21; C16 -1.67 0.47 5.61; H17 -2.57 0.93 5.21; C18 2.09 3.51 3.60; H19 1.75 3.50 4.65; H20 2.32 4.55 3.33; H21 3.02 2.93 3.54; C22 1.02 2.94 2.70; H23 1.87 3.23 1.29; H24 0.23 3.63 2.38; C25 0.73 1.59 2.65; C26 1.52 0.50 3.19; H27 2.55 0.61 3.55; C28 0.88 -0.75 2.94; H29 1.33 -1.74 3.02; C30 -0.46 -0.42 2.56; H31 -1.24 -1.15 2.33; C32 -0.48 0.97 1.98; H33 -1.41 1.53 2.14; Si(s) 2.33 2.91 -0.20; Si(s) -0.23 0.78 0.04"}}, "notes": ["Ni(EtCp)2* is taken as it lands from the gas, with no full bond from its Ni to the slab. A form with one may be much lower, and may be the one in which it lands on another face.", "Whatever has over nine atoms other than H is in a wider cell than the rest. Each energy is taken against its own cell's clean slab."], "run_times": ["a search for a fragment's poses with the learned potential PET-MAD (153 atoms): 2,976 s on 16 vCPUs (AMD EPYC).", "a search for a step's saddles with the learned potential PET-MAD (153 atoms): 1,840 s on 16 vCPUs (AMD EPYC).", "rev-vdW-DF2 search for a saddle and its ends in our DFT code, with the learned potential PET-MAD choosing the steps, 2 runs (153 atoms): 1,375 to 3,239 s each on 16 vCPUs (AMD EPYC).", "rev-vdW-DF2 relaxation of a slab in our DFT code (120 atoms): 55 s on 16 vCPUs (AMD EPYC).", "rev-vdW-DF2 single point on a slab in our DFT code, with a search for lower electronic states, 3 runs (120 to 153 atoms): 36 to 1,129 s each on 16 vCPUs (AMD EPYC).", "r²SCAN+rVV10 single point on a slab in our DFT code, with a search for lower electronic states, 2 runs (120 to 153 atoms): 214 to 436 s each on 16 vCPUs (AMD EPYC).", "optB88-vdW single point on a slab in our DFT code, with a search for lower electronic states, 2 runs (120 to 153 atoms): 69 to 189 s each on 16 vCPUs (AMD EPYC).", "RPBE single point on a slab in our DFT code, with a search for lower electronic states, 2 runs (120 to 153 atoms): 54 to 98 s each on 16 vCPUs (AMD EPYC).", "searches for saddles and their ends with a learned potential, and not DFT (153 atoms): 29 s on one shared H100.", "rev-vdW-DF2 force constants of an adsorbate by finite differences in our DFT code, 6 runs (153 atoms): 1,344 to 1,844 s each on 16 vCPUs (AMD EPYC)."]}